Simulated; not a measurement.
{"formula": "FeCo2Ir", "space_group": "P4/mmm", "property": "plasma frequency and Fermi velocity", "method": {"name": "r²SCAN", "program": "The DFT code and BoltzTraP2 26.3.1", "known_error": "In our tests on 28 metals, its plasma frequencies missed the measured ones by 13% in the median and were mostly too high, most of all in the magnets Fe and FeSn, at 1.7 and 2.6 times the measured."}, "notes": ["BoltzTraP2 interpolated the bands from 360 irreducible k-points. The sums over the Fermi surface are at 300 K, without spin–orbit coupling. The plasma frequency is Drude's, unscreened. All electrons are taken to have one mean free path λ, which isn't calculated. Correlations that make electrons heavier are left out.", "These are the figures of the magnetic order that is given, and can change much with that order.", "The remaining notes are on the crystal's structure and ground state.", "r²SCAN puts the magnetic metals Cr, Fe and Co too low in energy beside many of their compounds, so one that has been made can seem unstable, most of all where that element is among its competing phases.", "The magnetic orders were compared without spin–orbit coupling, which is strong on Ir, and can change which is lowest.", "r²SCAN can give a metal moments that are too large, or that the real one lacks, and can choose the wrong order."], "values": {"plasma_frequency_eV": 6.46, "rms_fermi_velocity_1e5_m_per_s": 5.31, "resistivity_times_mean_free_path_1e-16_ohm_m2": 7.29, "lowest_plasma_frequency_eV": 6.35, "highest_plasma_frequency_eV": 6.52, "resistivity_times_mean_free_path_along_best_axis_1e-16_ohm_m2": 7.22, "resistivity_times_mean_free_path_along_worst_axis_1e-16_ohm_m2": 7.32, "spin_polarisation_of_current_percent": 29}, "structure": {"cell": {"a": 3.639, "c": 3.715}, "sites": [["Fe", "1a", 0, 0, 0], ["Co", "2e", 0, 0.5, 0.5], ["Ir", "1c", 0.5, 0.5, 0]], "relaxed_in": "r²SCAN", "starting_structure": "a calculated one from the Alexandria database"}, "ground_state": {"method": "r²SCAN", "program": "dft", "energy_above_hull_meV_per_atom": 86, "magnetic_order": "ferromagnetic"}, "notes_on_the_results": {"notes": ["The plasma frequency is 6.52 eV in the ab plane and 6.35 along c, with a root mean square of 6.46.", "The resistivity times λ is 7.32 × 10⁻¹⁶ Ω m² in the ab plane and 7.22 along c, with a harmonic mean of 7.29.", "The mean plasma frequency is 5.20 eV for the majority spin and 3.84 eV for the minority spin, which add in squares. In these sums the two spins have 0.25 and 0.45 states per eV and atom, with root-mean-square velocities of 7.19 and 3.92 × 10⁵ m/s. With one relaxation time, the current's spin polarisation is 29%, in favour of the majority spin."]}, "run_times": {"this_property": ["r²SCAN single point with band energies (4 atoms, 4,056 k-points, bands at 150 k-points, spin-polarised): 36 s on 4 vCPUs (Intel Xeon).", "r²SCAN single point with band energies, 2 runs (4 atoms, 4,056 k-points, spin-polarised): 10 s (bands at 320 k-points) and 14 s (bands at 360 k-points) on 16 vCPUs (Intel Xeon).", "BoltzTraP2, band interpolation and Boltzmann transport, 2 runs (4 atoms, 13 bands): 29 s (150 irreducible k-points) and 30 s (360 irreducible k-points) on 4 vCPUs (AMD EPYC).", "Together these used 13 vCPU-minutes."]}}